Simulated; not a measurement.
{"formula": "Sr9Cu2Zn4O14", "space_group": "C2/m", "property": "point defect", "of": {"defect": "N on O's site", "site": ["O", "4i", 0.0811, 0, 0.5906]}, "method": {"name": "DD-RSH-CAM supercell at one k-point, with the atoms held where r²SCAN left them after a search in PBEsol, and corrected for its size", "program": "VASP 6.6.1, with our DFT code for the band gap and the permittivities, and pydefect 0.10.1 for the correction", "known_error": "Four deep acceptors' levels were 0.4 to 1.2 eV deeper than measured."}, "notes": ["Only the nearest neighbours are listed, so longer bonds may be left out.", "The remaining notes are on the crystal's structure and ground state.", "r²SCAN binds monovalent Cu in oxides too weakly against divalent Cu and the metal, by about 0.1 eV for each Cu atom in our test against measurement. So it makes Cu₂O unstable against CuO and Cu, though the real one is stable.", "r²SCAN puts Cu's and Ag's filled d levels too high, so such a compound's gap is typically 0.8 to 1.5 eV too narrow, and can close."], "caution": "Some of these results are doubtful; see the notes after them.", "structure": {"cell": {"a": 22.109, "b": 3.614, "c": 11.298, "beta": 98.62}, "sites": [["Sr", "2a", 0, 0, 0], ["Sr", "4i", 0.0096, 0, 0.3087], ["Sr", "4i", 0.1866, 0, 0.3977], ["Sr", "4i", 0.1862, 0, 0.7251], ["Sr", "4i", 0.1934, 0, 0.0703], ["Cu", "4i", 0.3933, 0, 0.1238], ["Zn", "4i", 0.3899, 0, 0.7972], ["Zn", "4i", 0.3975, 0, 0.4616], ["O", "4i", 0.0811, 0, 0.5906], ["O", "4i", 0.0936, 0, 0.1437], ["O", "4i", 0.2974, 0, 0.7689], ["O", "4i", 0.3033, 0, 0.4297], ["O", "4i", 0.3095, 0, 0.0986], ["O", "4i", 0.4114, 0, 0.6355], ["O", "4i", 0.4748, 0, 0.1497]], "relaxed_in": "r²SCAN", "starting_structure": "a measured one from the Crystallography Open Database"}, "values": {"host_band_gap_eV": 4.79, "stable_charges": null, "transition_levels": [{"charges": "+2/0", "above_valence_band_eV": null, "below_conduction_band_eV": null}, {"charges": "0/-1", "above_valence_band_eV": 3.02, "below_conduction_band_eV": 1.77}]}, "ground_state": {"method": "r²SCAN", "program": "our DFT code", "energy_above_hull_meV_per_atom": 2, "magnetic_order": "none"}, "notes_on_the_results": {"notes": ["Charges from +3 to −1 were calculated, in a supercell of 87 atoms whose images lie 10.8 Å apart. There, at one mean-value k-point, away from Γ, VASP relaxed 19 defect structures with PBEsol, and then, with r²SCAN, the best at each charge that the defect held. A relaxation stops, often at its first step in the second functional, once it is predicted to gain under 4 meV more in the first or 8 meV in the second, and that gain is counted. One that runs out of steps may have up to 50 meV left. The size correction (after Kumagai and Oba) uses a static permittivity of 12.0 to 13.2 by axis. Of three sites it is on the one that is lowest at a charge of −1, by 0.01 and 0.18 eV in PBEsol. Its other charges were started only there, and on another site its levels may differ. Of the seven sites that O has, only three were calculated.", "VASP then ran DD-RSH-CAM on five of the defect's structures and on the perfect cell, with the atoms held. Those are the states that were stable in r²SCAN or might become so, and the hybrid hasn't tested any other charge. The valence-band top is the perfect cell's highest level, moved by r²SCAN's step from its k-point to the true top, and the gap of 4.8 eV is DD-RSH-CAM's by our DFT code. DD-RSH-CAM's share of exact exchange falls from 100% at short range to 26% at long range, which is the inverse of the crystal's electronic permittivity, and is half way between at 0.4 Å. In our tests DD-RSH-CAM gives Cu₂O its measured gap, but makes those of CuCl, CuBr and CuI 0.5 to 0.8 eV too wide.", "The study in r²SCAN has these doubts. The closed shell at a charge of +1 came out unstable beside a stable open one, from whose structure it wasn't started. So a lower form or spin of it may have been missed, and its energy and levels aren't settled. The hybrid ran only on its structures, so a level beside a charge of +1 isn't settled here either.", "As the Fermi level rises through the gap, the defect's charge seems to go from +2 to 0, then −1. (+2/0) isn't settled, and came out 1.33 eV above the valence-band top and 3.46 eV below the conduction-band bottom. It takes more than one electron at once (negative U), and there the charge +1 lies 0.88 eV higher. (0/−1) lies 3.02 eV above the valence-band top and 1.77 eV below the conduction-band bottom.", "Counting from the valence-band top, the study from r²SCAN's energies, in HSE06's gap of 3.6 eV, has (+3/+2) at 0.00 eV; (+2/0) at 0.37 eV; (0/−1) at 2.06 eV. That puts (+3/+2) 3.63 eV, (+2/0) 3.26 eV and (0/−1) 1.57 eV below HSE06's conduction-band bottom. Not all of that study's levels are settled.", "At a charge of −1, it has 2 Zn at 1.92 Å and 2 Sr at 2.43 to 2.62 Å, where O had 2 Zn at 1.98 Å and 2 Sr at 2.45 to 2.58 Å. At a charge of 0, with one unpaired electron and 83% of the atoms' spin on one N, it has 2 Zn at 1.96 Å and 2 Sr at 2.55 to 2.77 Å, where O had 2 Zn at 1.98 Å and 2 Sr at 2.45 to 2.58 Å. At a charge of +2, with one unpaired electron and 69% of the atoms' spin on one N, it has 1 O at 1.41 Å, 1 Zn at 2.02 Å and 1 Sr at 2.68 Å, where O had 2 Zn at 1.98 Å and 2 Sr at 2.45 to 2.58 Å (of which 1 Sr is now 2.90 Å away and 1 Zn is now 2.26 Å away), and lies 0.6 Å off the site, and one O atom has moved 1.2 Å towards the defect's site.", "At a charge of +2, DD-RSH-CAM leaves a force of 0.7 eV/Å, net of any in the perfect cell, on an atom, so that state might gain up to some tenths of an eV by relaxing."]}, "run_times": {"this_property": ["Our DFT code, r²SCAN DFPT permittivity and Born charges with their ground state (29 atoms, 40 k-points, further k-points of its own for the field's response): 59 s on 16 vCPUs (AMD EPYC).", "Our DFT code, RPA@r²SCAN dielectric matrix at one q-point with its ground state (29 atoms, 3 k-points, 1,862 empty bands, 150 eV screening cutoff): 78 s on 16 vCPUs (AMD EPYC).", "Our DFT code, DD-RSH-CAM single point (29 atoms, 40 k-points): 3.6 min on 32 vCPUs (AMD EPYC).", "Our DFT code, DD-RSH-CAM's screened stand-in single point with band energies (29 atoms, 40 k-points, bands at 2 k-points): 6.6 min on 32 vCPUs (Intel Xeon).", "Our DFT code, r²SCAN single point (29 atoms, 40 k-points): 28 s on 4 vCPUs (AMD EPYC).", "Our DFT code, HSE06 single point with band energies (29 atoms, 40 k-points, bands at 2 k-points): 4.3 min on 32 vCPUs (AMD EPYC).", "Our DFT code, r²SCAN single point with band energies (29 atoms, 60 k-points, bands at 4 k-points): 11 s on 16 vCPUs (AMD EPYC).", "Our DFT code, r²SCAN DFPT Γ-point phonons, permittivity and Born charges with their ground state (29 atoms, 40 k-points, further k-points of its own for the field's response): 3.1 min on 16 vCPUs (AMD EPYC).", "pydefect, finite-size charge corrections, 24 runs: 2 to 4 s each on 4 vCPUs (AMD EPYC), summing to 66 s.", "Its runs, timed or not, include those on the perfect crystal, and the semilocal search for the defect's structures."]}}